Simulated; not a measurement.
{"formula": "Li6Sr3Ta2O11", "space_group": "Pmma", "property": "lattice thermal conductivity", "of": {"temperature_K": 600}, "method": {"name": "the phonons' Boltzmann equation with three-phonon, four-phonon and isotope scattering, and wave-like tunnelling between branches, on forces from r²SCAN", "program": "The DFT code, phono3py 4.13 and FourPhonon 1.3, with our own scripts for the force constants", "known_error": "In our tests near 300 K, some in PBEsol, crystals that were too anharmonic for this method or had imaginary modes came out at 0.3 to 4 times the measured value."}, "notes": ["An element's sites are numbered in the order in which the structure lists them.", "Wavevectors q are in the reciprocal axes of the conventional cell.", "The values leave out spin–orbit coupling.", "The remaining notes are on the crystal's structure and ground state.", "In a wide-gap oxide of Ti, V, Nb, Ta, Mo or W, the gap in r²SCAN is typically 0 to 15% below the measured edge of absorption, by our tests."], "caution": "Some of these results are doubtful; see the notes after them.", "structure": {"cell": {"a": 10.566, "b": 8.329, "c": 5.816}, "sites": [["Li", "4g", 0, 0.3561, 0], ["Li", "4k", 0.25, 0.1457, 0.15], ["Li", "4k", 0.25, 0.315, 0.7813], ["Sr", "2e", 0.25, 0, 0.6166], ["Sr", "4h", 0, 0.2633, 0.5], ["Ta", "2a", 0, 0, 0], ["Ta", "2f", 0.25, 0.5, 0.2616], ["O", "2f", 0.25, 0.5, 0.9414], ["O", "4i", 0.1071, 0, 0.2813], ["O", "4j", 0.061, 0.5, 0.2511], ["O", "4k", 0.25, 0.3014, 0.4297], ["O", "8l", 0.1105, 0.1739, 0.8684]], "relaxed_in": "r²SCAN", "starting_structure": "a measured one from the Crystallography Open Database"}, "values": {"conductivity_W_per_m_K": null}, "ground_state": {"method": "r²SCAN", "program": "dft", "energy_above_hull_meV_per_atom": 0, "magnetic_order": "none"}, "notes_on_the_results": {"notes": ["The conductivity isn't settled, since at 600 K the calculated widths of its phonons are on average 11.2% of their frequencies, and we trust this perturbation theory only up to 8%. The fitted force constants give no imaginary phonon.", "The solution itself came to 1.57 W/(m K), as a mean over directions. That and the figures below may be far off, and count as no values. In our tests, crystals that were too anharmonic mostly came out at 0.4 to 0.9 times their measured conductivities, but CuI at 4 times. The force constants were fitted to the forces in 36 randomly displaced supercells, with Born charges found by perturbation theory with r²SCAN.", "By direction, the solution came to 1.65 W/(m K) along a, 1.64 along b and 1.41 along c.", "The heat capacity is 3.31 MJ/(m³ K). In displacements as large as classical thermal motion's, the cubic forces are 25% of the harmonic ones. The strongest bonds set that figure, which says little of a loosely held atom. Over all the modes, most of which carry little heat, the phonons' widths are on average 11.2% of their frequencies. Four-phonon collisions make 13% of the scattering of those that carry the heat.", "Half of the heat is carried by phonons below 57 cm⁻¹, and nine tenths below 216, in a spectrum that reaches 830 and whose widest gap runs from 761 to 805. Half is carried by free paths of over 8.0 nm, in modes that hold 0.53% of the heat capacity. Half is carried by phonons that are faster than 2.9 km/s, and half by those that live longer than 2.6 ps. These medians follow whichever modes still carry the heat, so more scattering can raise them.", "By frequency, in steps of 50 cm⁻¹ from zero, the shares of the heat are 44, 37, 6, 2, 1, 1, 1, 1, 1 and 1%, with 5% above 500. By branch, counted from the lowest at each wavevector, the first 6 carry 21, 28, 17, 5, 6 and 3%, and the other 126 together 21%.", "These are the 8 modes with the largest shares of the heat on this mesh of 105 wavevectors, each with its number of equivalent wavevectors, its frequency, speed and lifetime, and their joint share: branch 3 at q = (0, 1/5, 0), ×2, 47 cm⁻¹, 5.6 km/s, 7.3 ps, 6.8%; branch 2 at q = (0, 1/5, 1/7), ×4, 39 cm⁻¹, 3.2 km/s, 8.0 ps, 4.4%; branch 2 at q = (1/3, 1/5, 1/7), ×8, 50 cm⁻¹, 2.9 km/s, 3.7 ps, 3.4%; branch 3 at q = (0, 1/5, 1/7), ×4, 61 cm⁻¹, 4.9 km/s, 2.6 ps, 3.3%; branch 3 at q = (0, 0, 1/7), ×2, 47 cm⁻¹, 5.3 km/s, 3.8 ps, 3.3%; branch 2 at q = (1/3, 0, 0), ×2, 34 cm⁻¹, 3.3 km/s, 6.2 ps, 3.0%; branch 2 at q = (1/3, 1/5, 0), ×4, 44 cm⁻¹, 2.9 km/s, 5.1 ps, 2.9%; branch 1 at q = (1/3, 1/5, 1/7), ×8, 49 cm⁻¹, 2.8 km/s, 3.4 ps, 2.9%. The modes nearest Γ also stand for the longer waves that the mesh misses, so their shares, and those of the lowest frequencies, depend on the mesh.", "It would be 8% higher without four-phonon scattering, 1% higher with one isotope of each element, and the same by relaxation times, which treat every collision as resisting the flow. Tunnelling between modes gives 48% of it, or 0.74 W/(m K), which is left out of the shares of the heat above. Our own correction for the longest sound waves, which phono3py's mesh samples poorly, gives 10% of the conductivity. In grains of 100 nm, whose walls scatter every phonon, it is 1.47 W/(m K), or 94% as much. That includes 0.74 W/(m K) of tunnelling, which was calculated again with the walls' scattering added to the modes' widths. Of the heat in those grains, tunnelling aside, half is carried below 61 cm⁻¹ and nine tenths below 273, and the lowest three branches carry 61%. With tunnelling, the conductivity within such a grain is 1.58 W/(m K) along a, 1.50 along b and 1.32 along c. Tunnelling isn't calculated again for the mean values without four-phonon scattering and with one isotope of each element, but is held at 0.74 W/(m K).", "By the fitted force constants, the lowest optical mode at Γ is 63 cm⁻¹, with 37% of its kinetic energy on Sr (36% on Sr2), 31% on O (12% on O1) and 29% on Ta (21% on Ta1); and the lowest mode of the waves that double the cell, at q = (1/2, 0, 0), is 48 cm⁻¹, moving the atoms mostly along c, with 42% of its kinetic energy on Ta (21% on Ta2 and 20% on Ta1), 33% on Sr (27% on Sr2) and 21% on O. A mode can be low because its atoms are heavy, so these shares needn't show which atom is held most loosely.", "At 600 K its phonons are strongly damped. Heat then also shifts their frequencies, which is left out, and can change the value by a third or more.", "A separate calculation of its harmonic spectrum, by frozen waves, found no imaginary mode at its own wavevectors."]}, "run_times": {"this_property": ["Drawing of randomly displaced supercells: 3 s on 4 vCPUs (Intel Xeon).", "r²SCAN single point, 40 runs: from 9 s (132 atoms, 2 k-points) to 73 s (220 atoms, 6 k-points) on 16 vCPUs (AMD EPYC), summing to 18 min.", "r²SCAN DFPT permittivity and Born charges with their ground state (44 atoms, 24 k-points, further k-points of its own for the field's response): 26 s on 16 vCPUs (AMD EPYC).", "phono3py and FourPhonon, phonon Boltzmann transport with three-phonon scattering and randomly sampled four-phonon processes, after a fit of force constants to given forces (44 atoms, 105 three-phonon q-points): 12 min on 16 vCPUs (AMD EPYC).", "Together these used 7.9 vCPU-hours."]}}